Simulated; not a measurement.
{"formula": "AgBrF3", "space_group": "P1", "property": "band gap", "method": {"name": "HSE06, without phonons or spin–orbit coupling", "program": "dft", "known_error": "We have no test on such magnets, and in our tests on 44 magnetic insulators of 3d metals HSE06 missed the measured gap by 0.7 eV on average."}, "notes": ["The least direct gap is taken within one spin.", "HSE06's band edges were sought on its k-mesh, at points where the ground state's bands lie at or near their edges, and where its own levels pointed to a narrower gap. So a place that symmetry doesn't fix is usually taken from those bands, and is only rough.", "Coordinates of k are in the reciprocal axes of the conventional cell.", "The remaining notes are on the crystal's structure and ground state.", "r²SCAN+rVV10 can choose the wrong magnetic order, or give one to a crystal that really has none."], "caution": "The crystal's structure or ground state is in some doubt; see the notes after the results.", "structure": {"cell": {"a": 4.277, "b": 6.421, "c": 7.483, "alpha": 77.14, "beta": 61.69, "gamma": 87.63}, "sites": [["Ag", "1a", 0, 0, 0], ["Ag", "1a", 0.4425, 0.4747, 0.0411], ["Br", "1a", 0.3937, 0.669, 0.3224], ["Br", "1a", 0.9709, 0.1341, 0.6623], ["F", "1a", 0.1146, 0.9088, 0.2547], ["F", "1a", 0.1807, 0.7071, 0.9369], ["F", "1a", 0.3809, 0.0061, 0.5265], ["F", "1a", 0.5121, 0.2835, 0.8231], ["F", "1a", 0.6684, 0.4777, 0.397], ["F", "1a", 0.7876, 0.2733, 0.0996]], "relaxed_in": "r²SCAN+rVV10", "starting_structure": "a calculated one from the Alexandria database"}, "values": {"band_gap_eV": 1.8, "gap_type": "indirect, but nearly direct", "valence_top_at": "zone-boundary point k = (0.5, 0, 0.5)", "conduction_bottom_at": "near k = (0.17, −0.35, 0.13)", "least_direct_gap_eV": 1.82, "least_direct_gap_at": "zone-boundary point k = (0.5, 0, 0.5)", "sizes_of_the_largest_moments_within_atomic_spheres_μB": {"Ag": 0.48}}, "ground_state": {"method": "r²SCAN+rVV10", "program": "dft", "energy_above_hull_meV_per_atom": 87, "band_gap_eV": 0.57, "magnetic_order": "ferrimagnetic"}, "notes_on_the_results": {"notes": ["Both edges belong to the spin of the positive moments.", "The remaining notes are on the crystal's structure and ground state.", "The crystal's relaxation moved far from the starting structure.", "Its opposed Ag moments are equal, as in an antiferromagnet, and it counts as ferrimagnetic only because no symmetry relates their sites."]}, "run_times": {"this_property": ["HSE06 single point with band energies (10 atoms, 48 k-points, bands at 7 k-points, spin-polarised): 73 s on 16 vCPUs (Intel Xeon)."]}}